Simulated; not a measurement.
{"film": "phosphosilicate glass with one P to eight Si", "guest": "Fe", "method": "Plane-wave PAW DFT in our DFT code, at Γ, in fixed periodic cells with one added atom of the guest. Many starts were proposed by a learned potential, and r²SCAN found every structure here, with a cutoff of 330 eV, coarse grids and a held total spin. Energies are single points at those structures, with a free spin and the program's search for lower electronic states, in r²SCAN, r²SCAN+rVV10 and PBEsol at 570 eV, and in HSE06 and DD-PBE0 at 510 eV. (The cutoffs are smooth, and the program's warnings quote their upper ends, 10% higher.) Another method may prefer another site, spin or path than r²SCAN's. DD-PBE0 is PBE0 with 1/ε∞ of exact exchange, here 0.46. A full shell with a wide gap was tested for a magnetic state only in r²SCAN. There is no spin–orbit coupling, and no thermal or zero-point term. A cell's highest filled and lowest empty Kohn–Sham levels are given where they lie at the guest, shifted for its images, which can put them outside the gap.", "cells": "The film is modelled by 5 periodic cells, with no surface, which were chosen from 12 for a low energy and a wide gap. Each was built from chosen groups, with no dangling bond, by Wooten, Winer and Weaire's bond switching on our own rough springs, at a chosen 2.2 g/cm³, so its chemistry is assumed, and a deposited film has more defects. The learned potential PET-MAD-S 1.6 then relaxed each, with or without a brief anneal, and kept whichever of 50 or more local disturbances lowered it, and r²SCAN+rVV10 relaxed it to zero stress. This record uses 3 of them.", "check_against_measurements": "We found no measured energy of solution or charge level to check these against. Ten ions' bonds in silica, two silicate glasses and As₂Se₃ were a mean of 3.7% from those in X-ray absorption, and mostly too long, which missed our mark of 3%. The measured ions have compensating charges nearby, which these lack, and six are in a glass of another composition.", "known_errors": "Cells scatter by a median 0.14 eV, and in 10 trials another seed's first search moved the stablest energy by a mean of 0.15 eV (each about 6% of a typical one), and at worst by 0.65 eV. In cells four times as large, 9 energies at charge +1 moved by a mean of 0.02 eV (about 1%), 16 at +2 by 0.10 eV (2%), and 10 at higher charges by 0.25 eV (5%), and at worst by 0.53 eV. About a tenth of charged sites have a potential that is centred away from the guest, and can be further off. VASP's r²SCAN, at the same structures, differed from 21 energies of solution by a mean of 0.04 eV (1.5%). A search twice as hard found a site over 0.1 eV lower for 16 of 81 charges, and ended that much higher for 3. Real films have rarer and deeper sites, and other defects, than a few small cells do, and their density may differ.", "film_alone": {"atoms_in_a_cell": {"Si": 32, "P": 4, "O": 74}, "density_g_per_cm3": 2.31, "r²SCAN_permittivity_at_Γ_as_a_median_of_three_cells": {"static": 4.0, "optical": 2.19}, "gap_at_Γ_eV": {"r²SCAN": 6.0, "r²SCAN+rVV10": 5.88, "PBEsol": 5.3, "HSE06": 7.1, "DD-PBE0": 10.04}}, "definitions": "An energy of solution is that of moving one atom from its own crystal (ferromagnetic bcc Fe, relaxed in each semilocal method on a dense mesh), or from the vacuum, to the lowest site found in a cell. Any electrons go to or from the middle of that method's gap. A real contact sets another Fermi level, and each eV higher adds the charge × 1 eV, so a negative energy needn't mean that the metal dissolves. A charge is the whole cell's, and needn't be the guest's oxidation state. Its images are corrected by Kumagai and Oba's scheme. Charges from −1 to +3 were tried. A learned potential relaxed over 100 starts in a cell, in its voids and its bonds, and at each charge r²SCAN relaxed the lowest few and some others. In cell 3 r²SCAN also started from low sites found there for Co. The guest replaces no atom, so a slow reaction with the film could end lower. A charge has values only if r²SCAN leaves no loose electron, hole or spin in the film in at least half of the cells, though the film's own bonds may take up or give a pair of electrons. A level under 0 or over the gap lies in a band. Two of the film's atoms count as bonded up to 0.33 Å over their covalent radii's sum, unless both are Si, Ge, B or P and they share two or more N, O or C neighbours. A bond is listed as broken or made only if their distance also changes by over 0.5 Å, and a metal's contacts with metals, Si or Ge aren't listed.", "stablest_charge_at_mid-gap": {"r²SCAN": "0", "r²SCAN+rVV10": "0", "PBEsol": "+1", "HSE06": "+2", "DD-PBE0": "+2"}, "references'_moments_μB": {"the_free_atom": 4.0, "an_atom_of_its_crystal": {"r²SCAN": 2.6, "r²SCAN+rVV10": 2.6, "PBEsol": 2.1}}, "mean_charge_levels_over_the_valence_edge_eV": {"r²SCAN": {"+3/+2": -0.37, "+2/+1": 2.63, "+1/0": 2.81, "0/−1": 4.37}, "r²SCAN+rVV10": {"+3/+2": -0.37, "+2/+1": 2.62, "+1/0": 2.78, "0/−1": 4.36}, "PBEsol": {"+3/+2": -0.41, "+2/+1": 2.06, "+1/0": 2.69, "0/−1": 3.89}, "HSE06": {"+3/+2": 0.09, "+2/0": 3.7, "0/−1": 5.69}, "DD-PBE0": {"+3/+2": 1.66, "+2/0": 5.65, "0/−1": 7.91}}, "methods_agree_on": {"the_stablest_charge": false, "the_sign_from_its_crystal": true, "the_sign_from_the_free_atom": true}, "by_charge": {"−1": {"mean_from_its_crystal_eV": {"r²SCAN": 3.44, "r²SCAN+rVV10": 3.44, "PBEsol": 4.18}, "mean_from_the_free_atom_eV": {"r²SCAN": -1.19, "r²SCAN+rVV10": -1.44, "PBEsol": -1.48, "HSE06": 0.14, "DD-PBE0": 1.07}, "r²SCAN_lowest_sites": {"cell 1": {"charge_correction_in_that_eV": 0.35, "film's_bonds_changed": {"broken": {"P–O": 2}}, "guest's_Bader_charge_e": 1.18, "cell's_moment_μB": 3.0, "guest's_Hirshfeld_moment_μB": 3.02, "highest_filled_level": {"over_the_film's_valence_edge_eV": 4.24, "share_on_the_guest": 0.88}, "lowest_empty_level": {"over_the_film's_valence_edge_eV": 6.25, "share_on_the_guest": 0.18}}, "cell 2": {"from_its_crystal_eV": 3.69, "charge_correction_in_that_eV": 0.34, "film's_bonds_changed": {"broken": {"P–O": 3}}, "neighbours_Å": "O 1.84, O 1.85, O 1.86, P 2.23", "guest's_Bader_charge_e": 1.44, "cell's_moment_μB": 3.0, "guest's_Hirshfeld_moment_μB": 3.42, "highest_filled_level": {"over_the_film's_valence_edge_eV": 3.4, "share_on_the_guest": 0.31}, "lowest_empty_level": {"over_the_film's_valence_edge_eV": 5.17, "share_on_the_guest": 0.75}}, "cell 3": {"from_its_crystal_eV": 3.36, "charge_correction_in_that_eV": 0.32, "film's_bonds_changed": {"broken": {"P–O": 1}}, "neighbours_Å": "O 1.83, O 1.86", "guest's_Bader_charge_e": 0.77, "cell's_moment_μB": 3.0, "guest's_Hirshfeld_moment_μB": 2.95, "highest_filled_level": {"over_the_film's_valence_edge_eV": 5.3, "share_on_the_guest": 0.78}}}}, "+1": {"mean_from_its_crystal_eV": {"r²SCAN": 2.25, "r²SCAN+rVV10": 2.18, "PBEsol": 2.9}, "mean_from_the_free_atom_eV": {"r²SCAN": -2.38, "r²SCAN+rVV10": -2.7, "PBEsol": -2.76, "HSE06": -2.08, "DD-PBE0": -2.09}, "r²SCAN_lowest_sites": {"cell 1": {"charge_correction_in_that_eV": 0.45, "film's_bonds_changed": "none", "neighbours_Å": "O 1.95, O 1.95, O 2.33", "guest's_Bader_charge_e": 0.88, "cell's_moment_μB": 3.0, "guest's_Hirshfeld_moment_μB": 2.93, "highest_filled_level": {"over_the_film's_valence_edge_eV": 2.79, "share_on_the_guest": 0.76}, "lowest_empty_level": {"over_the_film's_valence_edge_eV": 4.77, "share_on_the_guest": 0.87}}, "cell 2": {"from_its_crystal_eV": 2.39, "charge_correction_in_that_eV": 0.38, "film's_bonds_changed": {"broken": {"Si–O": 1}, "made": {"Si–O": 1}}, "neighbours_Å": "O 1.94, O 2.04, O 2.39", "guest's_Bader_charge_e": 0.86, "cell's_moment_μB": 3.0, "guest's_Hirshfeld_moment_μB": 2.96, "highest_filled_level": {"over_the_film's_valence_edge_eV": 3.45, "share_on_the_guest": 0.84}}, "cell 3": {"from_its_crystal_eV": 1.96, "charge_correction_in_that_eV": 0.42, "film's_bonds_changed": {"broken": {"Si–O": 1}, "made": {"Si–O": 1}}, "neighbours_Å": "O 1.94, O 1.95, O 2.01, O 2.40", "guest's_Bader_charge_e": 1.06, "cell's_moment_μB": 3.0, "guest's_Hirshfeld_moment_μB": 3.09, "highest_filled_level": {"over_the_film's_valence_edge_eV": 2.0, "share_on_the_guest": 0.86}, "lowest_empty_level": {"over_the_film's_valence_edge_eV": 3.79, "share_on_the_guest": 0.87}}}}, "+2": {"mean_from_its_crystal_eV": {"r²SCAN": 2.62, "r²SCAN+rVV10": 2.5, "PBEsol": 3.49}, "mean_from_the_free_atom_eV": {"r²SCAN": -2.01, "r²SCAN+rVV10": -2.39, "PBEsol": -2.17, "HSE06": -2.29, "DD-PBE0": -3.09}, "r²SCAN_lowest_sites": {"cell 1": {"charge_correction_in_that_eV": 1.71, "film's_bonds_changed": "none", "guest's_Bader_charge_e": 1.47, "cell's_moment_μB": 4.0, "guest's_Hirshfeld_moment_μB": 3.63, "highest_filled_level": {"over_the_film's_valence_edge_eV": -0.29, "share_on_the_guest": 0.91}, "lowest_empty_level": {"over_the_film's_valence_edge_eV": 1.34, "share_on_the_guest": 0.89}}, "cell 2": {"from_its_crystal_eV": 2.8, "charge_correction_in_that_eV": 1.58, "film's_bonds_changed": {"broken": {"Si–O": 1}, "made": {"Si–O": 1}}, "neighbours_Å": "O 1.93, O 1.96, O 2.11, O 2.25", "guest's_Bader_charge_e": 1.51, "cell's_moment_μB": 4.0, "guest's_Hirshfeld_moment_μB": 3.67, "highest_filled_level": {"over_the_film's_valence_edge_eV": 0.05, "share_on_the_guest": 0.94}, "lowest_empty_level": {"over_the_film's_valence_edge_eV": 1.79, "share_on_the_guest": 0.86}, "atoms_within_3.6_Å_of_the_guest_xyz": "O -1.08 -0.15 1.60; O 0.93 1.35 -1.08; O 1.78 -1.11 -0.25; O -0.25 -1.59 -1.57; Si 1.35 -1.95 -1.64; P 0.78 2.85 -1.18; P -1.33 -0.71 2.97; O -0.73 3.17 -1.02; Si 3.37 -0.69 0.11; Si -1.43 -1.84 -2.74"}, "cell 3": {"from_its_crystal_eV": 2.03, "charge_correction_in_that_eV": 1.59, "film's_bonds_changed": {"broken": {"Si–O": 1}, "made": {"Si–O": 1}}, "guest's_Bader_charge_e": 1.51, "cell's_moment_μB": 4.0, "guest's_Hirshfeld_moment_μB": 3.67, "highest_filled_level": {"over_the_film's_valence_edge_eV": 0.09, "share_on_the_guest": 0.92}, "lowest_empty_level": {"over_the_film's_valence_edge_eV": 1.6, "share_on_the_guest": 0.89}}}}, "+3": {"mean_from_its_crystal_eV": {"r²SCAN": 5.99, "r²SCAN+rVV10": 5.81, "PBEsol": 6.55}, "mean_from_the_free_atom_eV": {"r²SCAN": 1.37, "r²SCAN+rVV10": 0.93, "PBEsol": 0.89, "HSE06": 1.17, "DD-PBE0": 0.27}, "r²SCAN_lowest_sites": {"cell 1": {"charge_correction_in_that_eV": 3.64, "film's_bonds_changed": {"broken": {"Si–O": 1}, "made": {"Si–O": 1}}, "neighbours_Å": "O 1.91, O 1.95, O 2.02, O 2.14, O 2.18, O 2.19", "guest's_Bader_charge_e": 1.93, "cell's_moment_μB": 5.0, "guest's_Hirshfeld_moment_μB": 4.14, "lowest_empty_level": {"over_the_film's_valence_edge_eV": -1.58, "share_on_the_guest": 0.83}, "atoms_within_3.6_Å_of_the_guest_xyz": "O -1.14 -0.35 -1.50; O -1.63 0.85 0.65; O 0.94 1.33 1.19; O -0.45 -1.51 1.45; O 1.58 0.32 -1.47; O 1.54 -1.56 0.10; Si 2.69 -0.70 -0.73; Si 0.63 -2.68 0.93; P 0.27 1.72 2.48; P -1.61 0.68 -2.52; O -0.38 0.50 3.13; Si -1.02 -0.98 2.91; P -2.15 2.07 1.35; O -0.30 1.25 -3.14; Si 1.25 0.63 -3.10; O 3.49 0.12 0.36"}, "cell 2": {"from_its_crystal_eV": 5.91, "charge_correction_in_that_eV": 3.21, "film's_bonds_changed": {"broken": {"Si–O": 2}, "made": {"Si–O": 2}}, "neighbours_Å": "O 1.84, O 1.91, O 1.91, O 2.01", "guest's_Bader_charge_e": 1.89, "cell's_moment_μB": 5.0, "guest's_Hirshfeld_moment_μB": 4.12, "lowest_empty_level": {"over_the_film's_valence_edge_eV": -0.7, "share_on_the_guest": 0.85}}, "cell 3": {"from_its_crystal_eV": 5.44, "charge_correction_in_that_eV": 3.22, "film's_bonds_changed": {"broken": {"Si–O": 2}, "made": {"Si–O": 2}}, "neighbours_Å": "O 1.78, O 1.90, O 2.02, O 2.36, O 2.46", "guest's_Bader_charge_e": 1.88, "cell's_moment_μB": 5.0, "guest's_Hirshfeld_moment_μB": 4.13, "lowest_empty_level": {"over_the_film's_valence_edge_eV": -1.25, "share_on_the_guest": 0.86}}}}}, "doubts": ["Some of these results are doubtful; see the notes after them."], "notes_on_the_results": {"doubts": ["At charge −1, the cells' sites rank quite differently in HSE06 and DD-PBE0 than in r²SCAN, so the mean there is probably too high, and its levels unsure."]}, "run_times": ["the guest's starting places, by geometry alone, 3 runs: 10 to 11 s each on 4 vCPUs (AMD EPYC 9755).", "relaxations with a learned potential, and not DFT, 30 runs (111 atoms): 4 to 27 s each on one shared H100.", "relaxations at each charge, in r²SCAN at the searches' cutoff, in our DFT code, 3 runs (111 atoms): 321 to 372 s each on one H100.", "single points in r²SCAN, then r²SCAN+rVV10, then PBEsol, with the search for lower states, in our DFT code, 18 runs (110 to 111 atoms): 50 to 513 s each on 8 vCPUs (AMD EPYC, AMD EPYC 9755).", "single points in HSE06, then DD-PBE0, with the search for lower states, in our DFT code, 3 runs (110 atoms): 14 to 17 s each on one H200.", "relaxations of the film with the guest taken out, in r²SCAN at the searches' cutoff, in our DFT code, 5 runs (110 atoms): 127 to 528 s each on 4 vCPUs (AMD EPYC 9755).", "single points in r²SCAN, with the search for lower states, in our DFT code, 5 runs (110 atoms): 63 to 158 s each on 8 vCPUs (AMD EPYC 9755).", "single points in HSE06, then DD-PBE0, with the search for lower states, in our DFT code, 15 runs (111 atoms): 28 to 58 s each on one H100.", "relaxations at each charge, in r²SCAN at the searches' cutoff, in our DFT code, 6 runs (111 atoms): 130 to 1,310 s each on 4 vCPUs (AMD EPYC 9755).", "the free atom in r²SCAN, in our DFT code (1 atoms): 56 s on 8 vCPUs (AMD EPYC).", "the free atom in r²SCAN+rVV10, in our DFT code (1 atoms): 90 s on 8 vCPUs (AMD EPYC).", "the free atom in PBEsol, in our DFT code (1 atoms): 75 s on 8 vCPUs (AMD EPYC).", "the free atom in HSE06, in our DFT code (1 atoms): 60 s on 8 vCPUs (AMD EPYC).", "the free atom in DD-PBE0, in our DFT code (1 atoms): 212 s on 8 vCPUs (AMD EPYC 9755).", "the guest's own crystal, relaxed in r²SCAN, in our DFT code (1 atoms): 8 s on 8 vCPUs (AMD EPYC).", "the guest's own crystal, relaxed in r²SCAN+rVV10, in our DFT code (1 atoms): 10 s on 8 vCPUs (AMD EPYC).", "the guest's own crystal, relaxed in PBEsol, in our DFT code (1 atoms): 7 s on 8 vCPUs (AMD EPYC)."]}